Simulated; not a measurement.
{"defect": "a vacancy of Pt", "place": "in the electrode's outer plane at interface 1", "stack": "monoclinic HfO₂(010) between Pt(111) electrodes", "series": ["The electrode's outermost Pt site at interface 1, in a stack of monoclinic HfO₂(010) between Pt(111) electrodes, by what takes it", "A vacancy of Pt, in a stack of monoclinic HfO₂(010) between Pt(111) electrodes, by its depth"], "model": "The clean cell has 248 atoms and an area of 107 Å², with sides of 11.0 and 10.2 Å. It repeats the electrode and the oxide with no vacuum, so it's a shorted capacitor with two interfaces, whose outer planes of metal are 21.2 Å apart. The electrode is 5 atomic planes of fcc Pt(111). It's strained by +2.0% and −2.7% in the plane, to fit the oxide, which has r²SCAN's lattice. The oxide has its exact formula, with no further oxygen for the electrode. From interface 1 to 2, its planes of 8 cations have 8, 16, 16, 16, 16, 16, 16 and 8 O atoms before, between and after them. The learned potential PET-MAD annealed its faces from 2200 K, with springs that kept the electrode whole and the layers from mixing. r²SCAN took the lowest of 3 such stacks, tried 28 local disturbances on it (none of the last round lowered it by over 0.06 eV), and relaxed its atoms and period. It is one model, and a real interface has many structures.", "method": "Plane-wave PAW DFT, with waves that fade out about a cutoff of 510 eV and end at 561, a shifted 2×2×1 k-mesh and 0.2 eV of Gaussian smearing, extrapolated to none. The meta-GGA r²SCAN relaxed all the atoms. The screened hybrid HSE06, the meta-GGA LAK and the GGA PBEsol are single points on its structures. Each functional's last run had a search for lower electronic states, and a free spin unless a note says otherwise. A hybrid gives the oxide the widest gap of these, and is the least suited to the metal. The learned potential PET-MAD relaxed 13 starts at this site. r²SCAN relaxed 1 of the resulting forms. Before r²SCAN's lowest form was chosen, another learned potential relaxed 64 distortions of the best so far, and r²SCAN relaxed 2 of the new forms that it gave. The lattice is the clean stack's. Every formation energy includes r²SCAN's step to a 4×4×1 mesh, which is −0.04 eV. The oxide's band edges are its bulk's in the same functional, lined up by the potential at its inner atoms. The cell is neutral, so any charge on the defect comes from the electrodes, whose Fermi level sets it. Every value is for this cell's 9.4 × 10¹³ defects per cm², with no correction to a lone defect. Inside the oxide that density favours smaller charges, lowers a positive defect's levels and raises a negative one's. No value has vibrations or temperature.", "known_errors": "Against 10 measured barriers for electrons, in stacks with stoichiometric interfaces, HSE06 was 1.34 eV off on average (42% of their size), mostly too low. That failed our check, as it did no better between like cases than predicting no change. Against 8 measured barriers for electrons, in stacks with oxidised interfaces, HSE06 was 0.80 eV off on average (25% of their size), mostly too low. That failed our check, as it did no better between like cases than predicting no change. A defect's shift of the barrier had the measured sign in 9 of 9 cases in HSE06, as a median over sites, though 7 of those medians were under 0.1 eV. No formation energy or size of a shift was checked. Where this model's barriers differ from a real gate's, a defect inside the oxide can take another charge there, and its energy differs by about its charge times that. In r²SCAN, doubling the cell's area (at one k-point) lowered the formation energies of charged defects inside the oxide by 0.07 to 0.21 eV in HfO₂ (four cases, averaging 3.5% of their mean size) and by 0.4 to 0.5 eV in SiO₂ (three, 23%). It moved two in amorphous Al₂O₃ by −0.1 and +0.7 eV, the second of which had rebuilt the small cell's glass, and two at an interface by up to 0.06 eV. A harder search, from other random starts, agreed within 0.02 eV in 22 of 23 sampled cases, and lowered one O vacancy in a glass by 1.4 eV (23%). Both used only PET-MAD. Further starts from another learned potential lowered 5 of 50 cases by over 0.1 eV, by a median of 0.4 eV (19%) and up to 4.8, and the method says whether this case had those. No search annealed, so a lower form can still be missed, above all in a glass.", "notes": ["With a free spin HSE06 makes a false magnet of this electrode (0.34 μB on its average atom), so its values here have no spin.", "With a free spin LAK makes a false magnet of this electrode (0.29 μB on its average atom), so its values here have no spin."], "conventions": "A formation energy exchanges atoms with fcc Pt. A solid element has its r²SCAN structure and no spin, and a hybrid's energy for a metal is a doubtful zero. Edges and peaks count from the Fermi level, and the near atoms' places from the defect, with z rising through the oxide from interface 1 to 2. The barrier runs from the Fermi level to the oxide's conduction edge. The bands' shift fades towards a far electrode because the two are shorted. The barrier's shift follows that of the bands back to the nearer interface, and a positive one raises the electrode's effective work function.", "the_site_in_the_clean_stack_in_r²SCAN": [{"atom": "Pt68", "bonds_angstrom": ["O 2.04", "Pt 2.71", "Pt 2.78", "Pt 2.78", "Pt 2.82", "Pt 2.82", "Pt 2.82", "Pt 2.83", "Pt 2.84", "Pt 3.05"], "bader_charge": 0.22}], "formation_energy_eV": {"HSE06": 1.41, "LAK": 0.7, "r²SCAN": 1.18, "PBEsol": 1.37}, "electron_barrier_of_the_clean_interface_eV": {"HSE06": 2.74, "LAK": 2.38, "r²SCAN": 2.26, "PBEsol": 1.93}, "shift_of_that_barrier_eV": {"HSE06": 0.07, "LAK": 0.06, "r²SCAN": 0.06, "PBEsol": 0.06}, "agreement_of_the_functionals": {"formation_energy": "the same sign in all, with a spread of 0.71 eV, or 61% of its mean size", "shift_of_the_barrier": "the same sign in all, with a spread of 0.01 eV, or 16% of its mean size"}, "relaxed_structure": {"r²SCAN": {"bonds_angstrom": {"O87": {"Hf95": 1.97, "Hf91": 1.98}, "Pt53": {"Pt50": 2.69, "Pt57": 2.73, "Pt67": 2.75, "Pt71": 2.75, "Pt49": 2.77, "Pt54": 2.78, "Pt56": 2.78, "Pt52": 2.83, "Pt38": 2.83, "Pt34": 2.9, "Pt37": 2.95}, "Pt71": {"O82": 2.2, "Pt70": 2.66, "Pt74": 2.73, "Pt67": 2.73, "Pt53": 2.75, "Pt56": 2.8, "Pt75": 2.8, "Pt57": 2.86}, "Pt50": {"Pt54": 2.69, "Pt53": 2.69, "Pt65": 2.71, "Pt62": 2.74, "Pt34": 2.77, "Pt63": 2.78, "Pt80": 2.79, "Pt49": 2.84, "Pt47": 2.87, "Pt51": 2.88, "Pt35": 2.9}, "Pt67": {"Pt66": 2.71, "Pt79": 2.72, "Pt71": 2.73, "Pt80": 2.74, "Pt70": 2.75, "Pt53": 2.75, "Pt49": 2.79, "Pt52": 2.85}, "Pt80": {"O83": 2.03, "Pt62": 2.66, "Pt76": 2.68, "Pt49": 2.68, "Pt67": 2.74, "Pt79": 2.74, "Pt50": 2.79, "Pt77": 2.8, "Pt65": 3.09}}, "distances_across_the_vacancy_angstrom": {"Pt72–Pt69": {"now": 2.7, "clean": 2.71}, "Pt67–Pt80": {"now": 2.74, "clean": 2.72}, "Pt54–Pt69": {"now": 2.67, "clean": 2.72}, "Pt50–Pt54": {"now": 2.69, "clean": 2.73}, "Pt71–Pt67": {"now": 2.73, "clean": 2.74}, "Pt65–Pt69": {"now": 2.75, "clean": 2.75}}, "largest_move_of_a_host_atom_angstrom": {"within 5 Å": 0.34, "beyond": 0.09}, "near_atoms_angstrom": {"O87": [0.01, -0.61, 1.89], "Pt53": [-0.07, -1.45, -2.08], "Pt50": [-1.34, 0.93, -2.19], "Pt71": [1.21, -2.46, 0.14], "Pt54": [1.35, 0.94, -2.22], "Pt67": [-1.52, -2.35, 0.08], "Pt80": [-2.84, 0.04, -0.01], "Pt72": [2.86, 0.28, -0.01], "Pt65": [-1.17, 2.64, -0.09], "Pt69": [1.58, 2.65, -0.19], "O84": [-1.05, 2.38, 1.92], "O83": [-2.64, -0.03, 2.01], "O81": [2.73, 0.59, 1.96], "Hf91": [1.72, -0.95, 2.81], "Hf95": [-1.41, -1.27, 3.09], "Pt57": [2.65, -1.45, -2.11], "Pt49": [-2.84, -1.48, -2.22], "O82": [1.12, -3.04, 2.26], "Pt51": [0.13, 3.4, -2.35], "Pt75": [4.0, -2.25, 0.17], "Pt38": [1.27, -0.64, -4.42], "Pt56": [1.26, -3.88, -2.27], "Pt77": [-3.91, 2.61, 0.29], "Pt62": [-4.08, 0.97, -2.17], "Pt70": [-0.15, -4.73, -0.07], "Pt34": [-1.44, -0.61, -4.49], "Pt52": [-1.5, -3.88, -2.33], "Pt79": [-4.22, -2.3, 0.34], "Pt63": [-2.61, 3.4, -2.23], "Pt35": [0.01, 1.8, -4.59], "Pt74": [2.69, -4.75, 0.32], "Pt37": [-0.17, -3.04, -4.57], "Pt66": [-2.91, -4.68, 0.09], "Pt76": [5.5, 0.17, 0.46], "Pt47": [-2.73, 1.82, -4.54]}}}, "other_minima_without_the_electronic_search": {"r²SCAN": [{"eV_higher": 0.22}]}, "electrons": {"HSE06": {"oxide_edges_nearest_the_defect_in_the_clean_stack_eV": {"valence": -2.94, "conduction": 2.74}, "bader_charges": {"O87": -1.23, "Pt53": 0.0, "Pt71": 0.15, "Pt50": -0.01, "Pt67": -0.18, "Pt80": 0.21}, "their_changes_from_the_clean_stack": {"O87": -0.06, "Pt53": 0.01, "Pt71": 0.04, "Pt50": 0.01, "Pt67": 0.07, "Pt80": 0.0}, "shift_of_the_oxide's_bands_eV_by_distance_from_that_interface": {"4 Å": 0.06, "8 Å": 0.04, "11 Å": 0.03, "14 Å": 0.01, "17 Å": 0.0}}, "LAK": {"oxide_edges_nearest_the_defect_in_the_clean_stack_eV": {"valence": -2.42, "conduction": 2.38}, "bader_charges": {"O87": -1.24, "Pt53": 0.01, "Pt71": 0.15, "Pt50": 0.0, "Pt67": -0.18, "Pt80": 0.21}, "their_changes_from_the_clean_stack": {"O87": -0.05, "Pt53": 0.01, "Pt71": 0.04, "Pt50": 0.01, "Pt67": 0.07, "Pt80": 0.0}, "shift_of_the_oxide's_bands_eV_by_distance_from_that_interface": {"4 Å": 0.05, "8 Å": 0.04, "11 Å": 0.02, "14 Å": 0.01, "17 Å": 0.0}}, "r²SCAN": {"oxide_edges_nearest_the_defect_in_the_clean_stack_eV": {"valence": -2.32, "conduction": 2.26}, "bader_charges": {"O87": -1.2, "Pt53": 0.01, "Pt71": 0.14, "Pt50": -0.01, "Pt67": -0.18, "Pt80": 0.21}, "their_changes_from_the_clean_stack": {"O87": -0.05, "Pt53": 0.0, "Pt71": 0.04, "Pt50": 0.0, "Pt67": 0.08, "Pt80": 0.0}, "spin_on_the_near_atoms_muB": 0.0, "shift_of_the_oxide's_bands_eV_by_distance_from_that_interface": {"4 Å": 0.06, "8 Å": 0.04, "11 Å": 0.03, "14 Å": 0.01, "17 Å": 0.0}}, "PBEsol": {"oxide_edges_nearest_the_defect_in_the_clean_stack_eV": {"valence": -2.05, "conduction": 1.93}, "bader_charges": {"O87": -1.14, "Pt53": 0.01, "Pt71": 0.13, "Pt50": -0.01, "Pt67": -0.17, "Pt80": 0.19}, "their_changes_from_the_clean_stack": {"O87": -0.05, "Pt53": 0.0, "Pt71": 0.04, "Pt50": 0.0, "Pt67": 0.07, "Pt80": 0.01}, "spin_on_the_near_atoms_muB": 0.0, "shift_of_the_oxide's_bands_eV_by_distance_from_that_interface": {"4 Å": 0.05, "8 Å": 0.04, "11 Å": 0.03, "14 Å": 0.01, "17 Å": 0.01}}}, "run_times": ["search of the defect's forms with the learned potential PET-MAD (247 atoms): 208 s on 16 vCPUs (AMD EPYC).", "relaxation with r²SCAN, 4 runs (247 to 248 atoms): 144 to 1,634 s each on 16 vCPUs (AMD EPYC, Intel Xeon, Intel Xeon 6975P-C).", "single point with r²SCAN, 4 runs (247 to 248 atoms): 320 to 2,097 s each on 32 vCPUs (AMD EPYC, AMD EPYC 9755).", "relaxations with a learned potential, and not DFT (247 atoms): 7 s on one shared H100.", "single point with HSE06, 2 runs (248 atoms): 98 to 614 s each on one H200.", "single point with HSE06 (247 atoms): 3,959 s on 60 vCPUs (AMD EPYC).", "single point with LAK (248 atoms): 2,996 s on 32 vCPUs (AMD EPYC).", "single point with LAK, 2 runs (247 to 248 atoms): 590 to 1,184 s each on 16 vCPUs (AMD EPYC, Intel Xeon 6975P-C).", "single point with PBEsol, 2 runs (247 to 248 atoms): 451 to 973 s each on 32 vCPUs (AMD EPYC, AMD EPYC 9755)."]}